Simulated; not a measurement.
{"formula": "ZnTe", "space_group": "F-43m", "property": "point defect", "of": {"defect": "interstitial Cr"}, "method": {"name": "r²SCAN+rVV10 supercell at one k-point, searched from several starting structures in PBEsol, corrected for its size, and set against HSE06's band edges, with the energies of the states that are stable or nearly so from a larger supercell of 128 atoms", "program": "VASP 6.6.1, with our DFT code for the band edges and the permittivity, and pydefect 0.10.1 for the correction", "known_error": "Twenty-nine levels of Ti to Cu, nearly all in tetrahedral semiconductors, were 0.2 eV from measured ones on average, but both in gaps of over 3.5 eV were 0.8 too high; formation energies were 0.5 eV off for Schottky and Frenkel pairs, nearly all in halides, and a like calculation of neutral oxygen vacancies was 0.8 eV off; those tests had no larger supercell."}, "notes": ["Charges from +4 to −4 were calculated, in a supercell of 54 atoms whose images lie 12.9 Å apart. There, at one mean-value k-point, away from Γ, VASP relaxed 50 defect structures with PBEsol, and then, with r²SCAN+rVV10, the best at each charge that the defect held. A relaxation stops, often at its first step in the second functional, once it is predicted to gain under 4 meV more in the first or 8 meV in the second, and that gain is counted. One that runs out of steps may have up to 50 meV left. The size correction (after Kumagai and Oba) uses a static permittivity of 10.3.", "The remaining notes are on the crystal's structure and ground state.", "The gap in r²SCAN+rVV10 is typically 20 to 30% too narrow, by our tests.", "With spin–orbit coupling a gap in r²SCAN+rVV10 is usually too narrow, so it needn't be nearer the real one than the gap without."], "caution": "Some of these results are doubtful; see the notes after them.", "values": {"host_band_gap_eV": 2.32, "stable_charges": null, "transition_levels": [{"charges": "+2/+1", "above_valence_band_eV": 0.2, "below_conduction_band_eV": 2.12}, {"charges": "+1/0", "above_valence_band_eV": null, "below_conduction_band_eV": null}], "formation_energy_with_fermi_level_at_valence_band_top_eV": {"+3": 1.11, "+2": 0.43, "+1": 0.63, "0": null}, "formation_energy_with_fermi_level_in_mid_gap_eV": 1.79, "growth_for_these_energies": {"favours_the_defect": "most", "chemical_potentials_from_elements_at_0_K_eV": {"Cr": 0.0}, "in_equilibrium_with": ["elemental Cr"]}, "unpaired_electrons": {"+2": 4, "+1": 5}}, "structure": {"cell": {"a": 6.082}, "sites": [["Zn", "4a", 0, 0, 0], ["Te", "4c", 0.25, 0.25, 0.25]], "relaxed_in": "r²SCAN+rVV10", "starting_structure": "a measured one from the Crystallography Open Database"}, "ground_state": {"method": "r²SCAN+rVV10", "program": "our DFT code", "energy_above_hull_meV_per_atom": 0, "magnetic_order": "none"}, "notes_on_the_results": {"notes": ["Aligned by the mean electrostatic potential, HSE06's valence-band top lies 0.26 eV below r²SCAN+rVV10's, and its conduction-band bottom 0.22 eV above r²SCAN+rVV10's, whose gap is 1.84 eV with the supercell's settings. These values leave out spin–orbit coupling, which narrows the ground state's gap by 0.28 eV. Unless it is said below, a deep level stays put while those edges move, so its depth changes by that edge's shift.", "With r²SCAN+rVV10, VASP also relaxed the states that are stable or nearly so in a larger supercell, of 128 atoms whose images lie 17.2 Å apart, and corrected them likewise. That changed their energies by −0.01 eV at +2, −0.01 eV at +1, +0.01 eV at 0, +0.02 eV at −1 and −0.43 eV at −2. The results include those changes, while the structures, the relaxation that follows a capture and any other state's energy are the first cell's. Counting from the valence-band top, the first cell alone gave (+2/+1) at 0.20 eV; (+1/0) not settled.", "The level (+1/0) isn't given: a further electron may well be held like the one before it, but this method can't show how deeply.", "At a charge of +2, with four unpaired electrons and 94% of the atoms' spin on one Cr, it has 4 Zn at 2.80 Å and 6 Te at 2.95 to 3.17 Å. At a charge of +1, with five unpaired electrons and 94% of the atoms' spin on one Cr, it has 4 Zn at 2.75 Å and 6 Te at 3.02 to 3.09 Å. At a charge of −2, with four unpaired electrons and 93% of the atoms' spin on one Cr, it has 3 Zn at 2.46 to 2.68 Å and 3 Te at 2.61 to 2.85 Å, and one Zn atom has moved 2.1 Å off its site.", "The following capture's numbers are only for information, and aren't settled, since the energy of one of its two charges isn't. At a charge of −2 the defect can capture a hole from the valence-band top, which frees 1.84 eV. The atoms then rearrange, by 34.0 amu^½ Å in mass-weighted distance, and give 0.54 eV to phonons, so the emission peaks at 1.30 eV. Of that relaxation, 0.03 eV is the correction for the cell's size, mostly for the ions' polarisation beyond it. The motion and its forces are only those within the cell. An atom moves by 1.5 Å or more, so that distance is too long if a like site lies nearer. By the forces that set off that motion, the phonons' mean energy is 11 meV, and so the Huang–Rhys factor is 48. That makes the band 0.18 eV wide at half its height in the cold, and 0.40 eV at 300 K. The two states' parabolas cross 0.78 eV up, which is the classical barrier to capture without light. Any error in HSE06's gap passes into these energies. This capture is at the level (−1/−2), 1.84 eV above the valence-band top and 0.49 eV below the conduction-band bottom. That isn't among the levels above, since the state at a charge of −1 misses being stable by 0.42 eV where it comes nearest. In that state, with three unpaired electrons and 87% of the atoms' spin on one Cr, it has 3 Zn at 2.43 to 2.93 Å and 4 Te at 2.69 to 2.94 Å, and one Zn atom has moved 2.0 Å off its site.", "Where Cr has a partly filled d or f shell, its levels are less sure, since r²SCAN misplaces such a shell. That near the valence-band top, and at so high a charge, (+2/+1) may not lie in the gap at all, given the error of the correction for the cell's size.", "These further numbers aren't settled. By r²SCAN+rVV10's own states, at +4, +3, +2, +1, 0, −1, −2, −3 and −4, (+1/−2) lies 0.06 eV below the conduction-band bottom, and (+1/0) lies 0.10 eV inside the conduction band.", "Whether a charge more negative than 0 is stable isn't known, since that turns on an energy that this method can't give.", "These numbers aren't settled, and are only for information. The charges that came out stable are +2, +1 and −2. With the Fermi level at the valence-band top, the formation energy came out at 2.94 eV or less at a charge of 0, 5.58 eV at −1, 7.41 eV at −2, 11.06 eV at −3 and 14.28 eV at −4. A bound isn't a run's energy, but that of the next charge with a weakly bound carrier added. Counted from the valence-band top, the runs put the level (+1/−2) at 2.26 eV.", "With the Fermi level at the valence-band top, the formation energy is 2.24 eV at a charge of +4. By these runs that charge is never stable, and in a larger cell the defect may not keep it.", "At a charge of +3, where it isn't stable, the last carriers may be the band's own, which only so small a cell holds near the defect. The size correction reaches 1.7 eV in the first supercell, so the energy at a charge of +3 is less sure. The level (+2/+1) lies inside r²SCAN's own valence band, and would leave the gap if it moved with that edge to HSE06's. Only its likeliest places were calculated, so a lower one may have been missed. Only the nearest neighbours are listed, so longer bonds may be left out.", "This defect has no settled list of stable charges in r²SCAN+rVV10 or DD-RSH-CAM, so the functionals aren't compared on those, or on whether it has donor or acceptor levels. The one level that can be compared is (+2/+1): r²SCAN+rVV10, HSE06 and DD-RSH-CAM put it 9%, 8% and 17% of the way up their gaps, and differ by 9% of the gap. Levels that aren't settled in r²SCAN+rVV10, HSE06 or DD-RSH-CAM are left out of this comparison, and the functionals may differ more on those. These results aren't independent: each hybrid starts from r²SCAN+rVV10's structures and spins and tries no other charge, and r²SCAN+rVV10 takes HSE06's band edges.", "Across a series of dopants between the atoms in this crystal, r²SCAN+rVV10 and HSE06 mostly agree on the trend of the levels that both give as values. Among 5 dopants, 12 pairs of those levels have the same charges and lie at least 5% of the gap apart in some functional, and both put 11 of these pairs in the same order. That leaves out any level that one of them doesn't settle, on which they may agree less. DD-RSH-CAM has too few of those levels to be compared."]}, "run_times": {"this_property": ["Our DFT code, r²SCAN single point, 2 runs (2 atoms): 4 s (6×6×6 k-mesh) and 5 s (9×9×9 k-mesh) on 4 vCPUs (AMD EPYC).", "Our DFT code, r²SCAN single point with band energies, 3 runs (2 atoms): from 3 s (6×6×6 k-mesh, bands at 9 k-points) to 4 s (6×6×6 k-mesh, bands at 45 k-points) on 4 vCPUs (AMD EPYC), summing to 10 s.", "Our DFT code, HSE06 single point with band energies (2 atoms, 6×6×6 k-mesh, bands at 3 k-points): 14 s on 16 vCPUs (AMD EPYC).", "Our DFT code, r²SCAN DFPT Γ-point phonons, permittivity and Born charges with their ground state (2 atoms, 7×7×7 k-mesh, further k-points of its own for the field's response): 13 s on 4 vCPUs (AMD EPYC).", "pydefect, finite-size charge corrections, 62 runs: 1 to 4 s each on 4 vCPUs, summing to 2.3 min.", "Its runs, timed or not, include those on the perfect crystal, and any on an element, but not those behind its hull of competing phases."]}}